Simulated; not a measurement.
{"formula": "BiAu3O6", "space_group": "C2/m", "property": "relaxed structure and formation energy", "method": {"name": "r²SCAN", "program": "dft", "known_error": "On oxides and halides in our tests, it missed measured formation enthalpies by 0.07 eV per atom and volumes by 1% on average. Its competing phases and elements may have used any of our builds. Put on one zero, their energies agreed within 0.13 meV per atom in nine of ten, but about one magnetic run in fifty ended in another state."}, "notes": ["A learned potential took the relaxation's first steps, and DFT finished it. No distortion of lower symmetry was looked for, except any that an order of spins or orbitals brings, so the crystal may be unstable against one.", "The values with spin–orbit coupling rest on a further run, with no atom moved. All the others leave it out. In our tests on four compounds of Pb, formation energies lay 0.12 eV per atom below measured enthalpies on average without the coupling, and 0.03 below with it.", "The hull is built from a list of measured and predicted phases of these elements, in the same method. Most of those were relaxed by a learned potential and then loosely by DFT, which in a few left the potential's cell as it was.", "In our tests the cohesive energies of 22 transition metals missed by 0.4 eV per atom on average, and a compound carries its elements' errors in proportion.", "Without spin–orbit coupling, which lowers free atoms of Tl, Pb, Bi and Po, the cohesive energy is too high.", "A label such as Au1 counts that element's sites, in the structure's order.", "The formation energy is relative to rhombohedral Bi, fcc Au and O₂ molecules."], "caution": "Some of these results are doubtful; see the notes after them.", "structure": {"cell": {"a": 10.255, "b": 6.961, "c": 4.102, "beta": 94.91}, "sites": [["Bi", "2a", 0, 0, 0], ["Au", "2b", 0, 0.5, 0], ["Au", "4f", 0.25, 0.25, 0.5], ["O", "4i", 0.1521, 0, 0.555], ["O", "8j", 0.1233, 0.286, 0.1115]], "relaxed_in": "r²SCAN", "before_relaxation": {"source": "a guess, made by putting other elements into another crystal's structure, and relaxing or resizing it with learned potentials", "space_group": "P-1", "cell": {"a": 4.125, "b": 6.111, "c": 6.244, "alpha": 68.47, "beta": 84.7, "gamma": 86.97}, "sites": [["Bi", "1a", 0, 0, 0], ["Au", "1e", 0.5, 0.5, 0], ["Au", "1f", 0.5, 0, 0.5], ["Au", "1g", 0, 0.5, 0.5], ["O", "2i", 0.1022, 0.5841, 0.162], ["O", "2i", 0.113, 0.1598, 0.5944], ["O", "2i", 0.4528, 0.1475, 0.1549]]}}, "values": {"formation_energy_eV_per_atom": -0.462, "energy_above_hull_meV_per_atom": 0, "cohesive_energy_eV_per_atom": 3.42, "band_gap_eV": 0.4, "gap_is_direct": false, "least_direct_gap_eV": 0.9, "density_g_per_cm3": 10.2, "volume_Å3_per_atom": 14.59, "magnetic_order": "none", "formation_energy_with_spin_orbit_eV_per_atom": -0.439, "band_gap_with_spin_orbit_eV": 0.41, "least_direct_gap_with_spin_orbit_eV": 0.85, "dimensions_of_bonding": 3, "is_polar": false, "nearest_neighbours_Å": {"Au–O": 1.98, "Bi–O": 2.38}, "neighbours": {"Bi": "8 O (4 at 2.38, 2 at 2.50 and 2 at 2.65 Å) [distorted BiO₈ cube]", "Au1": "4 O at 1.98 Å [AuO₄ square, angles 83 to 97°]", "Au2": "4 O (2 at 1.98 and 2 at 2.03 Å) [AuO₄ square, angles 84 to 96°]", "O1": "2 Au at 2.03 Å (118° apart) and 2 Bi at 2.50 and 2.65 Å", "O2": "2 Au at 1.98 Å (130° apart) and 1 Bi at 2.38 Å"}, "shortest_distances_of_other_pairs_Å": {"Bi–Au": 3.48, "Au–Au": 3.48}, "lowest_mixture_of_other_formulas": [{"formula": "BiAu2O4", "space_group": "P-1", "share_of_atoms": 0.7, "formation_energy_eV_per_atom": -0.593, "structure_is_from": "our own calculations"}, {"formula": "Au2O3", "space_group": "Fdd2", "share_of_atoms": 0.25, "formation_energy_eV_per_atom": -0.144, "structure_is_from": "the Materials Project"}, {"formula": "O2", "space_group": "C2/m", "share_of_atoms": 0.05, "formation_energy_eV_per_atom": -0.028, "structure_is_from": "the Materials Project"}], "energy_above_that_mixture_meV_per_atom": -9}, "notes_on_the_results": {"notes": ["With a gap as narrow as this crystal's, r²SCAN can put the wrong valley lowest, as it does in Ge.", "The crystal's relaxation began in space group P-1 with 10 atoms in the primitive cell, and ended within 0.03 Å of the higher symmetry of space group C2/m.", "Through its 8 O, Bi shares edges with 2 Bi and 6 Au, and corners with 4 Au. Through its 4 O, Au1 shares edges with 2 Bi, and corners with 4 Au (Au–O–Au 130°). Through its 4 O, Au2 shares edges with 2 Bi, and corners with 2 Bi and 4 Au (Au–O–Au 118 to 130°).", "No other structure of this formula was found to lie lower.", "No moments survive from a start with parallel spins.", "The band gap is indirect, from the zone-boundary point k = (1, 0, −0.5) to the zone-boundary point k = (0, 0, 0.5). The least direct gap lies at a point near k = (0.31, 0, −0.35). Here k is in the reciprocal axes of the conventional cell.", "Spin–orbit coupling changes the gap by at most a third, and on average narrows the direct gaps by under a third of the least one, so the bands are taken not to be inverted by it.", "In r²SCAN, a gap as narrow as this crystal's is often half the real one, or less."]}, "run_times": {"relaxation_and_ground_state": ["The learned potential PET-MAD, first guess at the structure, which DFT may not use (10 atoms): 14 s on 4 vCPUs (AMD EPYC).", "r²SCAN single point, 2 runs (10 atoms, 72 k-points): 9 s and 14 s (spin-polarised) on 4 vCPUs (AMD EPYC).", "r²SCAN single point (10 atoms, 288 k-points): 12 s on 16 vCPUs (AMD EPYC).", "r²SCAN relaxation, 2 runs (10 atoms): 11 s (140 k-points, 8 steps) and 12 s (288 k-points, 2 steps) on 16 vCPUs (AMD EPYC).", "r²SCAN single point with band energies, 2 runs (10 atoms, 160 k-points): 8 s (bands at 60 k-points) and 14 s (bands at 446 k-points) on 16 vCPUs (AMD EPYC).", "r²SCAN single point with band energies (10 atoms, 160 k-points, bands at 30 k-points): 16 s on 4 vCPUs (AMD EPYC).", "r²SCAN+SOC single point with band energies, 2 runs (10 atoms, 72 k-points): 12 s (with a search for the band edges over many further k-points) and 13 s (bands at 15 k-points) on 16 vCPUs (AMD EPYC).", "Together these used 25 vCPU-minutes."]}}